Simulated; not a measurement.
{"formula": "LaMnIrSi2", "space_group": "I-4m2", "property": "surface energy and work function", "of": {"face": "(0 0 1)", "terminations": ["La, with Si at 1.30 Å beneath it as cut", "Si, with MnIr at 1.36 Å beneath it as cut"]}, "method": {"name": "r²SCAN on a slab", "program": "dft", "known_error": "In our r²SCAN tests on four faces of Fe and Ni, work functions were 0.25 to 1.0 eV too low, and Fe's mean surface energy matched measurement; other magnets' are untested."}, "notes": ["The slab was started in the crystal's magnetic order, and no other was tried at the face.", "The surface stress is rough: in our test on one face of a metal, it went from 0.8 to 1.9 N/m with the mesh and the thickness.", "The moments are sizes, for each element's outermost atoms, however deep those lie. Each is within a sphere whose radius is about 0.4 of its atom's shortest bond, so a change in that bond at the face changes the value by that alone.", "The cut breaks 23.9 La–Si (3.16 to 3.17 Å), 12.0 La–Ir (3.33 to 3.34 Å), 12.0 La–Mn (3.34 Å) and 6.0 Si–Si (2.58 Å) bonds per nm², for the two new faces together.", "The slab's two sides differ, so its energy and stress are their means, and any pair of numbers is in the order of the terminations.", "The slab is bare and stoichiometric. A learned potential (PET-OMat) chose its cut and starting positions, from which r²SCAN relaxed it, with its middle held. A reconstruction may have been missed, and no other thickness was tried.", "The values leave out spin–orbit coupling.", "The remaining notes are on the crystal's structure and ground state.", "r²SCAN can give a metal moments that are too large, or that the real one lacks, and can choose the wrong order."], "structure": {"cell": {"a": 4.09, "c": 10.578}, "sites": [["La", "2a", 0, 0, 0], ["Mn", "2c", 0, 0.5, 0.25], ["Ir", "2d", 0, 0.5, 0.75], ["Si", "4e", 0, 0, 0.3779]], "relaxed_in": "r²SCAN", "starting_structure": "a calculated one from the Open Quantum Materials Database", "slab": {"atoms": 20, "thickness_A": 10.6, "surface_cell": {"a": 4.09, "b": 8.17, "gamma": 90.0}}}, "values": {"mean_surface_energy_J_per_m2": 1.61, "work_function_eV": [2.46, 4.67], "mean_tensile_surface_stress_averaged_over_directions_N_per_m": 1.1, "outer_atoms_move_out_from_slab_middle_A": [{"La": -0.17}, {"Si": -0.17}], "moment_within_spheres_of_topmost_atoms_μB": [{"Mn": 3.24}, {"Mn": 3.2}], "their_moment_within_spheres_in_the_crystal_μB": [{"Mn": 3.31}, {"Mn": 3.31}]}, "ground_state": {"method": "r²SCAN", "program": "dft", "energy_above_hull_meV_per_atom": 0, "magnetic_order": "antiferromagnetic"}, "notes_on_the_results": {"notes": ["Another cut of this face gives 1.63 J/m²."]}, "run_times": {"this_property": ["The learned potential PET-OMat, first guess at the structure, which DFT may not use (10 atoms): 7 s on 4 vCPUs (AMD EPYC).", "The learned potential PET-OMat, screening and relaxations of candidate slabs, 4 runs: from 35 s (at most 96 atoms, 1 face) to 2.9 min (at most 96 atoms, 12 faces) on 16 vCPUs (AMD EPYC), summing to 5.3 min.", "r²SCAN relaxation in a fixed cell, 5 runs (spin-polarised, cell with vacuum): from 50 s (20 atoms, 45 k-points, 4 steps) to 5.6 min (40 atoms, 25 k-points, 7 steps) on 16 vCPUs (Intel Xeon), summing to 13 min.", "r²SCAN single point, 10 runs (spin-polarised): from 25 s (20 atoms, 98 k-points, cell with vacuum) to 5.0 min (20 atoms, 637 k-points) on 16 vCPUs, summing to 29 min.", "Together these used 13 vCPU-hours.", "These runs were for 5 cuts of its faces together."]}}